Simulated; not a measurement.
{"formula": "CdSnSbP", "space_group": "Cc", "property": "point defect", "of": {"defect": "Sn vacancy"}, "method": {"name": "r²SCAN+rVV10 supercell at one k-point, searched from several starting structures in PBEsol, corrected for its size, and set against HSE06's band edges", "program": "VASP 6.6.1, with our DFT code for the band edges and the permittivity, and pydefect 0.10.1 for the correction", "known_error": "This sort of defect wasn't checked systematically, but donors' levels deeper than 0.1 eV were 0.4 eV from measured ones on average, and anion vacancies' 0.6 eV; formation energies were 0.5 eV off for Schottky and Frenkel pairs, nearly all in halides, and a like calculation of neutral oxygen vacancies was 0.8 eV off."}, "notes": ["At a charge of −2 or above, the vacancy's holes can bond the anions around it in many ways. So further starting structures brought those anions together, or moved one towards the empty site. The most promising new structures, if any, were also relaxed in r²SCAN+rVV10, and count where it finds them clearly lower. A still lower one isn't ruled out."], "caution": "Some of these results are doubtful; see the notes after them.", "structure": {"cell": {"a": 8.801, "b": 8.81, "c": 7.432, "beta": 125.24}, "sites": [["Cd", "4a", 0, 0.1485, 0], ["Sn", "4a", 0.0355, 0.3877, 0.5012], ["Sb", "4a", 0.1457, 0.121, 0.7504], ["P", "4a", 0.1446, 0.3806, 0.251]], "relaxed_in": "r²SCAN+rVV10", "starting_structure": "a calculated one from the Open Quantum Materials Database"}, "values": {"host_band_gap_eV": 0.59, "stable_charges": [0], "transition_levels": [], "formation_energy_with_fermi_level_at_valence_band_top_eV": {"+2": 1.68, "+1": 1.68, "0": 1.34, "-1": 2.19, "-2": 2.98}, "formation_energy_with_fermi_level_in_mid_gap_eV": 1.34, "growth_for_these_energies": {"favours_the_defect": "most", "chemical_potentials_from_elements_at_0_K_eV": {"Sn": -0.05}, "in_equilibrium_with": ["the phases into which the crystal would decompose, in its place", "elemental Sb", "solid CdSnSb₂ from the Materials Project", "solid CdSb from the Materials Project"]}, "opposite_growth": {"chemical_potentials_from_elements_at_0_K_eV": {"Sn": 0.0}, "in_equilibrium_with": ["the phases into which the crystal would decompose, in its place", "elemental Sn"], "adds_to_formation_energy_eV": 0.05}}, "ground_state": {"method": "r²SCAN+rVV10", "program": "our DFT code", "energy_above_hull_meV_per_atom": 20, "magnetic_order": "none"}, "notes_on_the_results": {"notes": ["Charges from +2 to −4 were calculated, in a supercell of 48 atoms whose images lie 11.5 Å apart. There, at one mean-value k-point, away from Γ, VASP relaxed 51 defect structures with PBEsol, and then, with r²SCAN+rVV10, the best at each charge that the defect held. A relaxation stops, often at its first step in the second functional, once it is predicted to gain under 4 meV more in the first or 8 meV in the second, and that gain is counted. One that runs out of steps may have up to 50 meV left. The size correction (after Kumagai and Oba) uses a static permittivity of 13.7 to 14.7 by axis, from our DFT code's perturbation theory with r²SCAN. That functional gives this crystal a direct gap of only 0.31 eV, so the permittivity is a rough one, from a coarse k-mesh that avoids the points of high symmetry.", "Aligned by the mean electrostatic potential, HSE06's valence-band top lies 0.17 eV below r²SCAN+rVV10's, and its conduction-band bottom 0.14 eV above r²SCAN+rVV10's, whose gap is 0.29 eV with the supercell's settings. These values leave out spin–orbit coupling, which narrows the ground state's gap by 0.07 eV. Unless it is said below, a deep level stays put while those edges move, so its depth changes by that edge's shift.", "The defect is neutral at every Fermi level, with no level in the gap. No positive state was found to be stable in the gap (though the crossing (+1/0) lies only 0.34 eV inside the valence band). No negative state was found to be stable in the gap (though the crossing (0/−1) lies only 0.26 eV inside the conduction band).", "At a charge of 0, one Sb atom nearby moves 2.4 Å, into the empty site, and then has 2 P at 2.59 Å and 1 Sb at 2.88 Å.", "At a charge of +2 it or the atoms near it can rearrange, but the best such structure that was found misses being stable by 0.34 eV where it comes nearest: one Sb atom nearby moves 2.4 Å, into the empty site, and then has 2 P at 2.57 Å and 1 Sb at 2.86 Å.", "These energies put the crystal 20 meV per atom above its competing phases of other formulas, which is within the functional's error, so it is taken as level with them, which narrows the chemical potentials' range or fixes them.", "With the Fermi level at the valence-band top, the formation energy is 4.60 eV at a charge of −3 and 5.52 eV at −4. By these runs those charges are never stable, and in a larger cell the defect may not keep them.", "At a charge of +1, where it isn't stable, the last carriers may be the band's own, which only so small a cell holds near the defect. At a charge of 0 it has in effect become Sb on Sn's site beside a vacancy of Sb. No barrier to that change was calculated, so a plain vacancy may persist, with other levels. Only the nearest neighbours are listed, so longer bonds may be left out.", "The remaining notes are on the crystal's structure and ground state.", "In r²SCAN+rVV10, a gap as narrow as this crystal's is often half the real one, or less."]}, "run_times": {"this_property": ["Our DFT code, r²SCAN single point, 2 runs (8 atoms): 9 s (36 k-points) and 16 s (180 k-points) on 4 vCPUs (Intel Xeon 6975P-C).", "Our DFT code, r²SCAN single point with band energies, 5 runs (8 atoms): from 8 s (100 k-points, bands at 1 k-point) to 52 s (100 k-points, bands at 177 k-points) on 4 vCPUs, summing to 1.8 min.", "Our DFT code, HSE06 single point with band energies (8 atoms, 75 k-points, bands at 4 k-points): 2.3 min on 16 vCPUs (AMD EPYC).", "Our DFT code, r²SCAN DFPT permittivity and Born charges with their ground state (8 atoms, 32 k-points): 2.9 min on 4 vCPUs (AMD EPYC 9R45).", "Our DFT code, r²SCAN DFPT Γ-point phonons with their ground state (8 atoms, 32 k-points): 21 min on 4 vCPUs (AMD EPYC 9R45).", "pydefect, finite-size charge corrections, 45 runs: 2 to 3 s each on 4 vCPUs, summing to 1.8 min.", "Its runs, timed or not, include those on the perfect crystal, and any on an element, but not those behind its hull of competing phases."]}}